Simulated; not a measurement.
{"formula": "Ca2CuO2Cl2", "space_group": "I4/mmm", "property": "infrared spectrum", "method": {"name": "r²SCAN, from the harmonic vibrations at Γ and the Born charges, with those charges from Berry phases, and with the electronic permittivity in HSE06", "program": "dft", "known_error": "In our tests of r²SCAN on 200 measured infrared and Raman lines of 41 crystals, half of the frequencies were within 1.6% and nine in ten within 7%, soft ones worst, but no intensity was compared with a measurement; none of those tests was on a magnet."}, "notes": ["In our tests HSE06's electronic permittivity was 5% below the measured one in MnO, and 7 to 25% below PBEsol+U's in four oxides.", "By symmetry, the optical modes are 2A1g + 2Eg, seen in Raman spectra alone; 3A2u + 4Eu, seen in infrared spectra alone; and B2u, seen in neither.", "Only a few kinds of bond are examined in naming a mode's motion, so it may also stretch others.", "The magnetic order has less symmetry than the atoms, and the modes are averaged over its domains, so any splitting that it causes is left out.", "The lines are at their harmonic, transverse frequencies. Stability away from Γ wasn't calculated. Intensities are areas, averaged over directions and for a mole of the formula as it's written. A relative one has the largest as 100, and is null where symmetry forbids the line. Brackets give the direction of the field that is absorbed. Only the main shares of the kinetic energy are given.", "The remaining notes are on the crystal's structure and ground state.", "r²SCAN can choose the wrong magnetic order, or give one to a crystal that really has none."], "caution": "The crystal's structure or ground state is in some doubt; see the notes after the results.", "values": {"infrared_active_lines": 7, "strongest_line_cm-1": 630, "its_intensity_km_per_mol": 986, "total_intensity_km_per_mol": 3103, "highest_polar_longitudinal_frequency_cm-1": 684, "lines": [{"frequency_cm-1": 114, "symmetry": "Eu (⊥ c)", "relative_intensity": 11, "raman_active": false, "kinetic_energy": "Cl 68%, Cu 20%"}, {"frequency_cm-1": 121, "symmetry": "Eg", "relative_intensity": null, "raman_active": true, "kinetic_energy": "Ca 64%, Cl 36%"}, {"frequency_cm-1": 150, "symmetry": "A2u (∥ c)", "relative_intensity": 30, "raman_active": false, "kinetic_energy": "Ca 60%, Cl 31%"}, {"frequency_cm-1": 159, "symmetry": "A2u (∥ c)", "relative_intensity": 7, "raman_active": false, "kinetic_energy": "Cu 62%, Cl 36%"}, {"frequency_cm-1": 169, "symmetry": "Eg", "relative_intensity": null, "raman_active": true, "kinetic_energy": "Cl 64%, Ca 36%"}, {"frequency_cm-1": 188, "symmetry": "Eu (⊥ c)", "relative_intensity": 75, "raman_active": false, "kinetic_energy": "Ca 64%, Cu 24%"}, {"frequency_cm-1": 190, "symmetry": "A1g", "relative_intensity": null, "raman_active": true, "kinetic_energy": "Cl 83%, Ca 17%"}, {"frequency_cm-1": 221, "symmetry": "B2u", "relative_intensity": null, "raman_active": false, "kinetic_energy": "O 100%"}, {"frequency_cm-1": 300, "symmetry": "A1g", "relative_intensity": null, "raman_active": true, "kinetic_energy": "Ca 83%, Cl 17%"}, {"frequency_cm-1": 334, "symmetry": "Eu (⊥ c)", "relative_intensity": 58, "raman_active": false, "kinetic_energy": "O 82%, Cu 18%"}, {"frequency_cm-1": 362, "symmetry": "A2u (∥ c)", "relative_intensity": 34, "raman_active": false, "kinetic_energy": "O 87%"}, {"frequency_cm-1": 630, "symmetry": "Eu (⊥ c)", "relative_intensity": 100, "raman_active": false, "kinetic_energy": "O 87%", "motion": "stretches Cu–O"}]}, "structure": {"cell": {"a": 3.843, "c": 15.279}, "sites": [["Ca", "4e", 0, 0, 0.3978], ["Cu", "2a", 0, 0, 0], ["O", "4c", 0, 0.5, 0], ["Cl", "4e", 0, 0, 0.1804]], "relaxed_in": "r²SCAN", "starting_structure": "a measured one from the Crystallography Open Database"}, "ground_state": {"method": "r²SCAN", "program": "dft", "energy_above_hull_meV_per_atom": 0, "magnetic_order": "antiferromagnetic"}, "notes_on_the_results": {"notes": ["The Born charges, as means over directions and each element's atoms, are 2.47 for Ca, 1.87 for Cu, −2.11 for O and −1.30 for Cl. A line's dipole needn't follow from the mean Born charges, since their principal values run from 1.08 to 2.27 for Cu and from −2.92 to −1.54 for O.", "The remaining notes are on the crystal's structure and ground state.", "Without a U, the gap in r²SCAN of a compound with moments on an open d shell can be several times too narrow."]}, "run_times": {"this_property": ["r²SCAN finite-difference Γ-point phonons with their ground state (14 atoms, 120 k-points, spin-polarised): 2.2 min on 16 vCPUs (AMD EPYC).", "r²SCAN single point with Berry-phase polarisation, 11 runs (14 atoms, 7×7×7 k-mesh, spin-polarised): 14 to 53 s each on 16 vCPUs (AMD EPYC), summing to 5.6 min.", "HSE06 single point (14 atoms, 36 k-points, spin-polarised): 23 s on 16 vCPUs (AMD EPYC).", "HSE06 DFPT permittivity and Born charges with their ground state (14 atoms, 36 k-points, further k-points of its own for the field's response, spin-polarised): 2.8 min on 32 vCPUs (AMD EPYC).", "Together these used 3.7 vCPU-hours."]}}